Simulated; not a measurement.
{"material": "amorphous InGaZnO₄", "defect": "Ga vacancy", "method": "These results are calculated by density functional theory, in the hybrid HSE06 unless a key names another functional. The film is modelled by 6 periodic cells, with no surface, which were chosen from 8 for a low energy and a wide gap. First the learned potential PET-MAD-S 1.6 quenched them from the melt at about 60 K/ps, with springs to keep hot anions from pairing. r²SCAN then aged each by keeping whichever of over 100 local disturbances lowered it, and r²SCAN+rVV10 relaxed it to zero stress. Plain r²SCAN then relaxed its atoms once more. Each site is a random Ga atom of a cell. The film only relaxes about the defect, and isn't melted or annealed with it. The search can move the defect by a bond or more, and to another place at each charge. Our plane-wave PAW DFT code relaxed each charge at fixed volume and spin, first in r²SCAN (500 eV) from distorted starts and from the neighbouring charges' structures, and then in HSE06 (450 eV) from the best of those, at the k-point (¼, ¼, ¼), with Γ too for the band edges. Spin–orbit coupling and zero-point motion are left out. Charged cells have Kumagai and Oba's correction, and vertical levels that of Gake et al., both in our own code, with the film's dielectric constants from perturbation theory in r²SCAN, at Γ in one to three of its cells.", "known_error": "In our tests, mostly on vacancies, H and main-group guests in oxides and nitrides, a site's thermodynamic level in HSE06 moved by 0.05 eV in VASP at the same structures (root mean square), by 0.2 in a cell four times as large, and by 0.2 with 60% more starts, which moved a mean of six sites by 0.1. Most hardly moved, and a few by 1 eV or more. Those starts moved HSE06's vertical levels by 0.4 eV, and formation energies in both HSE06 and r²SCAN by 0.2, apart from two sites in Si₃N₄. Where we compared them, HSE06's gaps of such cells lay from about 1.5 eV under measured ones (SiO₂ and AlN) to about 1 over (Nb₂O₅), so whether a level near an edge is in a real film's gap isn't settled.", "check_against_measurements": "In HSE06, eleven vertical levels in amorphous oxides were 0.9 eV from measured absorption, photoemission and detrapping energies (root mean square), which misses our bar of 0.6, though an absorption also has the attraction that these leave out. The error in a change was 1.2 eV, against 2.1 for predicting none. HSE06's thermodynamic levels in two silicate glasses failed against redox potentials in melts: under 80% of pairs were in order, and changes were worse than predicting none. A melt compensates each charge and these cells don't, and the errors follow the defect's charge, by about 1 eV for each unit.", "definitions": "A level is the Fermi level at which two relaxed charges are equal in energy, whatever barrier lies between them. A vertical level keeps the atoms of its first charge, and has no attraction between electron and hole. Each method's edges are its own highest filled and lowest empty levels of the same cell with nothing added. They can be tail states, and they and the film's own traps can lie on the miscoordinated atoms that a fast quench leaves. U is the level at which a charge gains an electron less that at which it loses one. It is given only at sites where every carrier is on or beside the defect, so its mean needn't be the difference of the mean levels. A carrier counts as spread if under about half of it lies in a sphere of 15 atoms' volume. So small a cell can't hold a shallow, hydrogen-like state. A state with no unpaired electron is spin-restricted. Each method has its own state of each charge, which is the lowest that it found, except that one with a spread carrier has to be 0.7 eV lower to count, and one with a carrier trapped elsewhere 0.5 eV. Charges that weren't tried can be lower, as the film itself can trap further carriers. A bond is any contact within 0.45 Å of the covalent radii's sum that no third atom bridges at over 80°. Formation energies have the Fermi level at the method's own valence edge, and exchange atoms with α-Ga. They leave out what the glass itself gained, where undoing the defect shows a gain. An atom's spin or share is that in its Voronoi cell.", "charges_tried": ["−1", "−2", "−3"], "site": "3 of 6", "place_angstrom": [7.17, 3.53, 2.09], "bonds_of_the_Ga_that_was_there_in_r2scan": "O at 1.86, O at 1.87, O at 1.90, O at 1.96, O at 2.15 Å", "the_host_cells_atoms_by_number_of_bonds_in_r2scan": {"Ga": {"4": 9, "5": 6}, "In": {"5": 5, "6": 10}, "O": {"3": 24, "4": 36}, "Zn": {"4": 10, "5": 5}}, "structure_before_relaxing_made_from_the_r2scan_host": {"lattice_angstrom": [[11.193, -0.262, -0.136], [-0.263, 10.803, -0.078], [-0.131, -0.079, 10.673]], "positions_angstrom": {"Ga1": [0.13, 7.38, 0.63], "Ga2": [2.57, 9.74, 6.59], "Ga3": [3.86, 1.04, 4.49], "Ga4": [5.54, 6.13, 0.78], "Ga5": [6.96, 1.76, 7.5], "Ga6": [9.32, 9.32, 11.38], "Ga7": [4.3, 9.15, 3.38], "Ga8": [9.48, 0.46, 6.67], "Ga9": [1.56, 3.1, 3.45], "Ga10": [9.74, 8.74, 3.86], "Ga11": [3.21, 8.13, 0.65], "Ga12": [6.94, 7.1, 3.56], "Ga13": [5.36, 2.3, 10.32], "Ga14": [8.97, 8.47, 6.85], "In15": [2.09, 1.77, 6.79], "In16": [7.76, 2.2, 4.61], "In17": [4.68, 3.79, 7.03], "In18": [1.55, 6.71, 3.29], "In19": [4.29, 6.9, 5.77], "In20": [10.52, 3.91, 1.05], "In21": [4.56, 4.21, 3.6], "In22": [0.8, 10.43, 9.0], "In23": [10.08, 5.67, 8.34], "In24": [3.47, 1.12, 1.37], "In25": [7.38, 5.16, 6.05], "In26": [1.71, 4.87, 6.41], "In27": [4.36, 10.01, 8.98], "In28": [6.05, 9.75, 5.97], "In29": [10.47, 2.58, 8.89], "O30": [6.67, 5.79, 10.16], "O31": [5.87, 8.57, 9.52], "O32": [6.16, 5.68, 4.44], "O33": [0.9, 1.2, 2.87], "O34": [2.98, 0.22, 8.07], "O35": [9.38, 7.53, 10.98], "O36": [10.04, 7.03, 6.79], "O37": [8.85, 4.21, 4.88], "O38": [2.71, 8.86, 9.72], "O39": [5.22, -0.16, 4.45], "O40": [5.42, 5.82, 7.2], "O41": [2.51, 4.77, 2.8], "O42": [8.6, 4.72, 1.95], "O43": [3.66, 4.84, 5.39], "O44": [9.15, 9.92, 8.02], "O45": [8.77, 7.16, 3.83], "O46": [5.62, 4.69, 1.85], "O47": [3.22, 7.77, 4.12], "O48": [0.42, 6.83, 9.6], "O49": [-0.2, 3.56, 3.12], "O50": [3.35, 2.34, 3.22], "O51": [8.77, 1.85, 7.92], "O52": [-0.13, 6.12, 1.99], "O53": [9.45, 4.27, 9.84], "O54": [0.45, 5.91, 4.91], "O55": [8.03, 5.49, 7.95], "O56": [7.86, 10.2, 0.2], "O57": [9.86, 1.55, 5.19], "O58": [4.2, 8.91, 6.79], "O59": [9.37, 9.59, 5.44], "O60": [5.9, 2.95, 8.68], "O61": [3.92, 3.08, 0.32], "O62": [7.15, 2.77, 0.35], "O63": [11.04, 4.04, 7.35], "O64": [5.83, 8.32, 4.36], "O65": [7.58, 0.6, 5.98], "O66": [0.3, 1.29, 7.91], "O67": [6.65, 3.17, 6.26], "O68": [9.58, 9.92, 2.47], "O69": [3.78, 6.37, 0.36], "O70": [10.19, 1.86, 0.18], "O71": [6.25, 0.13, 8.1], "O72": [2.97, 10.47, 2.74], "O73": [1.63, 8.0, 1.54], "O74": [8.46, 1.89, 2.61], "O75": [1.28, 3.08, 5.32], "O76": [-0.26, 9.97, 10.75], "O77": [1.03, 9.05, 7.35], "O78": [1.89, 1.07, 10.51], "O79": [2.33, 6.77, 6.89], "O80": [4.07, 2.02, 6.03], "O81": [2.71, 3.54, 7.93], "O82": [0.37, 8.59, 4.12], "O83": [4.63, 8.82, 1.57], "O84": [7.16, 8.22, 7.02], "O85": [6.14, 2.79, 3.45], "O86": [6.78, 7.31, 1.72], "O87": [5.08, 0.62, 0.07], "O88": [1.14, 3.99, 0.0], "O89": [2.34, 0.1, 5.33], "Zn90": [9.83, 5.36, 3.58], "Zn91": [2.28, 2.82, 9.67], "Zn92": [7.39, 9.79, 8.87], "Zn93": [10.49, 3.36, 5.53], "Zn94": [0.44, 1.03, 1.0], "Zn95": [2.74, 4.76, 0.84], "Zn96": [8.29, 6.26, 0.84], "Zn97": [6.44, 6.92, 8.48], "Zn98": [6.34, 9.05, 0.74], "Zn99": [7.48, 4.16, 9.4], "Zn100": [1.2, 10.24, 3.52], "Zn101": [8.39, 1.27, 0.77], "Zn102": [10.22, 1.29, 3.25], "Zn103": [0.48, 7.66, 5.94], "Zn104": [1.86, 7.53, 8.55]}}, "gap_in_hse06_ev": 2.7, "gap_in_r2scan_ev": 1.5, "levels": [{"charges": "−1/−2", "above_valence_edge_in_hse06_ev": 1.91, "below_conduction_edge_in_hse06_ev": 0.79, "above_valence_edge_in_r2scan_ev": 0.81}, {"charges": "−2/−3", "above_valence_edge_in_hse06_ev": 1.8, "below_conduction_edge_in_hse06_ev": 0.9, "above_valence_edge_in_r2scan_ev": 1.06}, {"charges": "−1/−3", "above_valence_edge_in_hse06_ev": 1.85, "below_conduction_edge_in_hse06_ev": 0.85, "above_valence_edge_in_r2scan_ev": 0.94}], "vertical_levels": [{"from_charge": "−2", "to_charge": "−3", "above_valence_edge_in_hse06_ev": 3.41, "below_conduction_edge_in_hse06_ev": -0.71, "notes_on_hse06": ["Here it lies within the conduction band."]}, {"from_charge": "−3", "to_charge": "−2", "above_valence_edge_in_hse06_ev": 0.71, "below_conduction_edge_in_hse06_ev": 1.99}], "u_by_charge_in_hse06_ev": {"−2": -0.11}, "states_in_hse06": [{"charge": "−1", "unpaired_electrons": 0, "carriers": "on or beside the defect", "lowest_of_the_charges_tried_at_fermi_levels": "below 1.85 eV", "formation_energy_in_r2scan_ev": 7.71, "correction_included_in_hse06_ev": 0.32, "new_bonds_between_anions": ["O42–O52 at 1.47 Å"], "other_minima": [{"uncorrected_energy_over_this_in_hse06_ev": 1.02, "unpaired_electrons": 2, "carriers": "some trapped elsewhere in the film"}], "unpaired_electrons_tried_in_either_method": [0, 2], "starts": {"HSE06": 3, "r²SCAN": 25}, "largest_force_ev_per_angstrom": 0.038, "relaxed_positions_of_atoms_that_moved_over_0.15_angstrom": {"Ga1": [0.05, 7.75, 0.38], "Ga3": [4.25, 1.37, 4.44], "Ga4": [5.4, 6.66, 0.78], "Ga8": [9.24, 0.33, 6.48], "Ga10": [9.75, 8.51, 3.87], "Ga11": [3.05, 8.52, 0.81], "Ga13": [5.54, 2.28, 10.37], "In16": [7.45, 2.39, 4.32], "In19": [4.2, 6.94, 5.89], "In20": [10.85, 3.85, 0.9], "In21": [4.53, 4.36, 3.58], "In22": [0.99, 10.38, 9.01], "In29": [10.36, 2.45, 8.8], "O30": [6.54, 5.89, 10.22], "O32": [6.36, 5.44, 4.33], "O33": [0.71, 1.11, 2.9], "O35": [9.25, 7.63, 10.62], "O37": [8.85, 3.98, 4.94], "O38": [2.64, 9.07, 9.77], "O39": [5.14, -0.24, 4.3], "O41": [2.37, 4.76, 2.9], "O42": [9.51, 5.42, 1.8], "O45": [8.79, 6.94, 4.03], "O46": [4.79, 5.31, 1.82], "O49": [-0.23, 3.72, 3.04], "O50": [3.11, 2.16, 3.14], "O51": [8.74, 1.8, 7.74], "O52": [-0.37, 6.35, 1.79], "O53": [9.6, 4.2, 9.82], "O56": [7.89, 10.42, 0.14], "O57": [10.3, 1.18, 5.31], "O59": [9.01, 9.42, 5.3], "O61": [4.05, 2.95, 0.28], "O62": [7.29, 2.91, 0.24], "O64": [5.79, 8.15, 4.43], "O65": [7.48, 0.7, 5.74], "O66": [0.59, 1.41, 8.18], "O68": [9.52, 9.63, 2.44], "O69": [3.65, 6.76, -0.08], "O71": [6.29, 0.11, 7.94], "O72": [2.88, 10.04, 2.21], "O73": [1.53, 7.77, 1.51], "O74": [8.45, 1.5, 2.8], "O76": [-0.21, 9.77, 10.76], "O77": [1.03, 9.24, 7.2], "O79": [2.34, 6.73, 7.11], "O83": [4.78, 8.53, 1.58], "O85": [5.54, 2.54, 3.6], "O86": [6.94, 7.33, 1.8], "O87": [5.26, 0.51, 0.14], "O88": [1.47, 4.17, 0.08], "O89": [2.51, 0.17, 5.2], "Zn90": [9.94, 5.15, 3.83], "Zn93": [10.43, 3.05, 5.65], "Zn95": [3.06, 4.91, 0.93], "Zn96": [8.21, 6.41, 0.71], "Zn98": [6.15, 9.64, 0.66], "Zn101": [8.45, 1.57, 0.91], "Zn102": [10.07, 0.77, 3.42], "Zn103": [0.54, 7.71, 6.1], "Zn104": [2.36, 7.08, 9.01]}}, {"charge": "−2", "unpaired_electrons": 1, "carriers": "on or beside the defect", "formation_energy_in_r2scan_ev": 8.52, "correction_included_in_hse06_ev": 0.83, "atoms_with_most_spin": [{"atom": "O42", "spin": 0.81, "from_where_the_vacancy_was_made_angstrom": 2.1, "bonds": "Zn at 1.92, Zn at 2.14, In at 2.27 Å"}, {"atom": "O52", "spin": 0.17, "from_where_the_vacancy_was_made_angstrom": 4.4, "bonds": "Ga at 1.88, Zn at 2.15, In at 2.18, In at 2.28 Å"}], "other_minima": [{"uncorrected_energy_over_this_in_hse06_ev": 0.81, "unpaired_electrons": 1}], "unpaired_electrons_tried_in_either_method": [1], "starts": {"HSE06": 3, "r²SCAN": 17}, "largest_force_ev_per_angstrom": 0.038, "relaxed_positions_of_atoms_that_moved_over_0.15_angstrom": {"Ga3": [4.29, 1.4, 4.46], "Ga4": [5.33, 6.62, 0.73], "Ga8": [9.22, 0.37, 6.48], "Ga10": [9.76, 8.56, 3.85], "Ga11": [3.0, 8.55, 0.82], "In16": [7.5, 2.43, 4.33], "In19": [4.17, 6.95, 5.91], "In20": [10.71, 3.85, 1.01], "In21": [4.53, 4.38, 3.6], "In22": [0.97, 10.39, 9.02], "In29": [10.35, 2.48, 8.82], "O30": [6.52, 5.89, 10.22], "O32": [6.33, 5.52, 4.33], "O33": [0.76, 1.11, 2.88], "O37": [8.84, 4.06, 4.92], "O38": [2.65, 9.07, 9.77], "O39": [5.11, -0.23, 4.31], "O41": [2.39, 4.71, 2.94], "O42": [8.83, 4.82, 1.83], "O44": [9.06, 9.95, 7.86], "O45": [8.79, 6.99, 3.92], "O46": [4.79, 5.32, 1.84], "O50": [3.14, 2.15, 3.15], "O51": [8.71, 1.8, 7.77], "O57": [10.23, 1.26, 5.3], "O59": [9.02, 9.45, 5.29], "O62": [7.28, 2.87, 0.2], "O65": [7.45, 0.73, 5.76], "O66": [0.57, 1.43, 8.18], "O68": [9.58, 9.68, 2.44], "O69": [3.59, 6.71, -0.07], "O72": [2.89, 10.05, 2.23], "O73": [1.52, 7.83, 1.56], "O74": [8.41, 1.46, 2.81], "O77": [1.03, 9.21, 7.24], "O79": [2.34, 6.72, 7.14], "O83": [4.72, 8.48, 1.57], "O85": [5.57, 2.58, 3.63], "O86": [6.93, 7.44, 1.74], "O87": [5.22, 0.57, 0.11], "O88": [1.38, 4.12, 0.18], "O89": [2.48, 0.16, 5.24], "Zn90": [9.89, 5.19, 3.65], "Zn93": [10.46, 3.13, 5.55], "Zn95": [3.03, 4.85, 0.96], "Zn98": [6.38, 9.24, 0.77], "Zn101": [8.39, 1.5, 0.91], "Zn102": [10.11, 0.86, 3.39], "Zn103": [0.53, 7.71, 6.09], "Zn104": [2.32, 7.09, 9.03]}}, {"charge": "−3", "unpaired_electrons": 0, "lowest_of_the_charges_tried_at_fermi_levels": "above 1.85 eV", "formation_energy_in_r2scan_ev": 9.59, "correction_included_in_hse06_ev": 1.51, "unpaired_electrons_tried_in_either_method": [0], "starts": {"HSE06": 2, "r²SCAN": 12}, "largest_force_ev_per_angstrom": 0.037, "relaxed_positions_of_atoms_that_moved_over_0.15_angstrom": {"Ga1": [0.08, 7.21, 0.66], "Ga3": [4.34, 1.47, 4.44], "Ga4": [5.34, 6.58, 0.72], "Ga5": [6.87, 1.84, 7.38], "Ga8": [9.22, 0.43, 6.47], "Ga11": [3.02, 8.55, 0.83], "In16": [7.55, 2.48, 4.32], "In19": [4.17, 6.95, 5.94], "In21": [4.56, 4.43, 3.62], "In22": [0.96, 10.39, 9.02], "In29": [10.34, 2.49, 8.81], "O30": [6.5, 5.86, 10.2], "O32": [6.29, 5.62, 4.35], "O33": [0.8, 1.08, 2.85], "O38": [2.65, 9.07, 9.79], "O39": [5.06, -0.19, 4.34], "O41": [2.41, 4.72, 2.97], "O42": [8.68, 4.61, 1.77], "O44": [9.03, 9.99, 7.85], "O46": [4.78, 5.3, 1.83], "O50": [3.17, 2.16, 3.15], "O51": [8.68, 1.82, 7.8], "O54": [0.59, 6.01, 5.14], "O57": [10.15, 1.42, 5.29], "O59": [9.08, 9.52, 5.29], "O60": [5.76, 2.87, 8.57], "O62": [7.26, 2.73, 0.05], "O65": [7.43, 0.76, 5.76], "O66": [0.54, 1.41, 8.15], "O68": [9.6, 9.69, 2.39], "O69": [3.58, 6.71, -0.03], "O72": [2.91, 10.06, 2.24], "O73": [1.53, 7.87, 1.59], "O74": [8.39, 1.42, 2.82], "O79": [2.45, 6.69, 7.24], "O83": [4.73, 8.49, 1.57], "O85": [5.61, 2.64, 3.64], "O86": [6.92, 7.4, 1.7], "O88": [1.33, 4.1, 0.25], "Zn90": [9.56, 5.25, 3.38], "Zn92": [7.4, 9.97, 8.9], "Zn95": [2.99, 4.85, 0.99], "Zn98": [6.39, 9.19, 0.75], "Zn99": [7.52, 4.2, 9.59], "Zn101": [8.37, 1.49, 0.93], "Zn102": [10.19, 1.11, 3.36], "Zn103": [0.49, 7.73, 6.09], "Zn104": [2.32, 7.1, 9.08]}}]}